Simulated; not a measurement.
{"series": "Ions by the loss of F from CFIX, in the gas", "what_changes": "the ligand X", "about": "These values are gathered from the members' own records, and the series may have further members that aren't given here. A pair of members is compared in the methods that have both. The methods disagree on it if two put it in opposite orders, each by more than any stated margin, and it's otherwise too close to tell if one is within that margin. Signs are counted likewise. A percentage is null where the mean size is within the margin. Agreement between methods doesn't show that they're right.", "quantities": [{"quantity": "the threshold at 0 K of dissociative attachment, with the electron on what is lost, in eV", "methods_and_checks": ["A threshold is the least energy that an electron has to bring for the parts at rest, with no barrier or resonance calculated, and a negative one means that the step gives out energy. Single points in PySCF, in a triple-zeta basis with diffuse functions (quadruple zeta for CCSD(T)), on ωB97X-D3(BJ) structures, with a shared spin–orbit shift and, unless the value is vertical, zero-point energy. A member may never have been made. Each ion has the lowest form that any start reached. Other isomers weren't searched for, and may lie lower. Thresholds of attachment aren't checked against measurements."], "members": [{"member": "e⁻ + CHFI → CHI + F⁻ (X = H)", "note": "The methods disagree on the spin of CHI: the triplet is lower in PBE0-D3(BJ) and r²SCAN-D4, by up to 0.25 eV. The relaxed CHI is taken as the singlet in every method. In the reference determinant of CCSD(T), CHI is a mixture of spins (⟨S²⟩ is 0.48, against 0.00 for a pure singlet), which makes CCSD(T) less sure.", "ωB97M-V": 1.51, "PBE0-D3(BJ)": 1.8, "r²SCAN-D4": 1.83, "B2GP-PLYP-D3(BJ)": 1.5, "CCSD(T)": 1.41}, {"member": "e⁻ + CFClI → CClI + F⁻ (X = Cl)", "ωB97M-V": 0.96, "PBE0-D3(BJ)": 1.19, "r²SCAN-D4": 1.16, "B2GP-PLYP-D3(BJ)": 0.92, "CCSD(T)": 0.81}, {"member": "e⁻ + CFBrI → CBrI + F⁻ (X = Br)", "ωB97M-V": 0.99, "PBE0-D3(BJ)": 1.19, "r²SCAN-D4": 1.16, "B2GP-PLYP-D3(BJ)": 0.92, "CCSD(T)": 0.82}], "agreement": {"margin": 0.05, "all methods": {"on_each_member's_sign": {"agree": 3, "disagree": 0}, "on_each_pair's_order": {"agree": 2, "disagree": 0, "too_close_to_tell": 1}}, "PBE0-D3(BJ) against ωB97M-V": {"on_each_member's_sign": {"agree": 3, "disagree": 0}, "on_each_pair's_order": {"agree": 2, "disagree": 0, "too_close_to_tell": 1}, "mean_difference": 0.24, "mean_absolute_difference_as_percent_of_the_mean_size": 20.8, "mean_absolute_difference_in_changes_between_members_as_percent_of_their_mean_size": 16.4}, "r²SCAN-D4 against ωB97M-V": {"on_each_member's_sign": {"agree": 3, "disagree": 0}, "on_each_pair's_order": {"agree": 2, "disagree": 0, "too_close_to_tell": 1}, "mean_difference": 0.23, "mean_absolute_difference_as_percent_of_the_mean_size": 19.9, "mean_absolute_difference_in_changes_between_members_as_percent_of_their_mean_size": 27.3}, "B2GP-PLYP-D3(BJ) against ωB97M-V": {"on_each_member's_sign": {"agree": 3, "disagree": 0}, "on_each_pair's_order": {"agree": 2, "disagree": 0, "too_close_to_tell": 1}, "mean_difference": -0.04, "mean_absolute_difference_as_percent_of_the_mean_size": 3.5, "mean_absolute_difference_in_changes_between_members_as_percent_of_their_mean_size": 10.9}, "CCSD(T) against ωB97M-V": {"on_each_member's_sign": {"agree": 3, "disagree": 0}, "on_each_pair's_order": {"agree": 2, "disagree": 0, "too_close_to_tell": 1}, "mean_difference": -0.14, "mean_absolute_difference_as_percent_of_the_mean_size": 12.1, "mean_absolute_difference_in_changes_between_members_as_percent_of_their_mean_size": 12.7}}}, {"quantity": "the threshold at 0 K of dissociative ionisation, in eV", "methods_and_checks": ["A threshold is the least energy that an electron has to bring for the parts at rest, with no barrier or resonance calculated, and a negative one means that the step gives out energy. Single points in PySCF, in a triple-zeta basis with diffuse functions (quadruple zeta for CCSD(T)), on ωB97X-D3(BJ) structures, with a shared spin–orbit shift and, unless the value is vertical, zero-point energy. A member may never have been made. Each ion has the lowest form that any start reached. Other isomers weren't searched for, and may lie lower. The check that follows covers only the members that are marked as within it. On 16 measured thresholds of dissociative ionisation (of halomethanes, three hydrides and three carbonyls), ωB97M-V is off by a mean of 0.25 eV (2.1%), which passes the limit of 3% that was set beforehand, as do its trends."], "members": [{"member": "e⁻ + CHFI → CHI⁺ + F + 2 e⁻ (X = H)", "ωB97M-V": 13.48, "PBE0-D3(BJ)": 13.5, "r²SCAN-D4": 13.51, "B2GP-PLYP-D3(BJ)": 13.31, "CCSD(T)": 13.27}, {"member": "e⁻ + CFClI → CClI⁺ + F + 2 e⁻ (X = Cl)", "ωB97M-V": 12.89, "PBE0-D3(BJ)": 12.82, "r²SCAN-D4": 12.81, "B2GP-PLYP-D3(BJ)": 12.7, "CCSD(T)": 12.76}, {"member": "e⁻ + CFBrI → CBrI⁺ + F + 2 e⁻ (X = Br)", "ωB97M-V": 12.79, "PBE0-D3(BJ)": 12.7, "r²SCAN-D4": 12.69, "B2GP-PLYP-D3(BJ)": 12.57, "CCSD(T)": 12.63}], "agreement": {"margin": 0.05, "all methods": {"on_each_member's_sign": {"agree": 3, "disagree": 0}, "on_each_pair's_order": {"agree": 3, "disagree": 0}}, "PBE0-D3(BJ) against ωB97M-V": {"on_each_member's_sign": {"agree": 3, "disagree": 0}, "on_each_pair's_order": {"agree": 3, "disagree": 0}, "mean_difference": -0.0467, "mean_absolute_difference_as_percent_of_the_mean_size": 0.5, "mean_absolute_difference_in_changes_between_members_as_percent_of_their_mean_size": 15.9}, "r²SCAN-D4 against ωB97M-V": {"on_each_member's_sign": {"agree": 3, "disagree": 0}, "on_each_pair's_order": {"agree": 3, "disagree": 0}, "mean_difference": -0.05, "mean_absolute_difference_as_percent_of_the_mean_size": 0.5, "mean_absolute_difference_in_changes_between_members_as_percent_of_their_mean_size": 18.8}, "B2GP-PLYP-D3(BJ) against ωB97M-V": {"on_each_member's_sign": {"agree": 3, "disagree": 0}, "on_each_pair's_order": {"agree": 3, "disagree": 0}, "mean_difference": -0.193, "mean_absolute_difference_as_percent_of_the_mean_size": 1.5, "mean_absolute_difference_in_changes_between_members_as_percent_of_their_mean_size": 7.2}, "CCSD(T) against ωB97M-V": {"on_each_member's_sign": {"agree": 3, "disagree": 0}, "on_each_pair's_order": {"agree": 3, "disagree": 0}, "mean_difference": -0.167, "mean_absolute_difference_as_percent_of_the_mean_size": 1.3, "mean_absolute_difference_in_changes_between_members_as_percent_of_their_mean_size": 11.6}}}, {"quantity": "the threshold at 0 K of dissociative attachment, with the electron on what remains, in eV", "methods_and_checks": ["A threshold is the least energy that an electron has to bring for the parts at rest, with no barrier or resonance calculated, and a negative one means that the step gives out energy. Single points in PySCF, in a triple-zeta basis with diffuse functions (quadruple zeta for CCSD(T)), on ωB97X-D3(BJ) structures, with a shared spin–orbit shift and, unless the value is vertical, zero-point energy. A member may never have been made. Each ion has the lowest form that any start reached. Other isomers weren't searched for, and may lie lower. Thresholds of attachment aren't checked against measurements."], "members": [{"member": "e⁻ + CHFI → CHI⁻ + F (X = H)", "ωB97M-V": 3.15, "PBE0-D3(BJ)": 3.19, "r²SCAN-D4": 3.18, "B2GP-PLYP-D3(BJ)": 3.13, "CCSD(T)": 3.04}, {"member": "e⁻ + CFClI → CClI⁻ + F (X = Cl)", "ωB97M-V": 2.37, "PBE0-D3(BJ)": 2.36, "r²SCAN-D4": 2.32, "B2GP-PLYP-D3(BJ)": 2.3, "CCSD(T)": 2.23}, {"member": "e⁻ + CFBrI → CBrI⁻ + F (X = Br)", "ωB97M-V": 2.26, "PBE0-D3(BJ)": 2.23, "r²SCAN-D4": 2.2, "B2GP-PLYP-D3(BJ)": 2.17, "CCSD(T)": 2.09}], "agreement": {"margin": 0.05, "all methods": {"on_each_member's_sign": {"agree": 3, "disagree": 0}, "on_each_pair's_order": {"agree": 3, "disagree": 0}}, "PBE0-D3(BJ) against ωB97M-V": {"on_each_member's_sign": {"agree": 3, "disagree": 0}, "on_each_pair's_order": {"agree": 3, "disagree": 0}, "mean_difference": 0.0, "mean_absolute_difference_as_percent_of_the_mean_size": 1.0, "mean_absolute_difference_in_changes_between_members_as_percent_of_their_mean_size": 7.9}, "r²SCAN-D4 against ωB97M-V": {"on_each_member's_sign": {"agree": 3, "disagree": 0}, "on_each_pair's_order": {"agree": 3, "disagree": 0}, "mean_difference": -0.0267, "mean_absolute_difference_as_percent_of_the_mean_size": 1.8, "mean_absolute_difference_in_changes_between_members_as_percent_of_their_mean_size": 10.1}, "B2GP-PLYP-D3(BJ) against ωB97M-V": {"on_each_member's_sign": {"agree": 3, "disagree": 0}, "on_each_pair's_order": {"agree": 3, "disagree": 0}, "mean_difference": -0.06, "mean_absolute_difference_as_percent_of_the_mean_size": 2.3, "mean_absolute_difference_in_changes_between_members_as_percent_of_their_mean_size": 7.9}, "CCSD(T) against ωB97M-V": {"on_each_member's_sign": {"agree": 3, "disagree": 0}, "on_each_pair's_order": {"agree": 3, "disagree": 0}, "mean_difference": -0.14, "mean_absolute_difference_as_percent_of_the_mean_size": 5.4, "mean_absolute_difference_in_changes_between_members_as_percent_of_their_mean_size": 6.7}}}]}